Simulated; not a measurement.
{"formula": "Sr2AlSbS5", "space_group": "Cmc2_1", "property": "elastic stiffness", "method": {"name": "r²SCAN, from the stresses under small strains with the atoms relaxed, at 0 K", "program": "dft", "known_error": "In our tests of r²SCAN on semiconductors and insulators without moments, the bulk modulus was typically 6% from the measured one (167 crystals), and the shear modulus 4%, mostly too high (57)."}, "notes": ["The values leave out spin–orbit coupling.", "The remaining notes are on the crystal's structure and ground state.", "The gap in r²SCAN is typically 20 to 30% too narrow, by our tests."], "caution": "Some of these results are doubtful; see the notes after them.", "values": {"bulk_modulus_GPa": null, "shear_modulus_GPa": null, "young_modulus_GPa": null, "poisson_ratio": null, "elastically_stable": null, "elastic_constants_GPa": null, "density_g_per_cm3": 3.69}, "structure": {"cell": {"a": 3.947, "b": 17.549, "c": 12.576}, "sites": [["Sr", "4a", 0, 0.1116, 0], ["Sr", "4a", 0, 0.1286, 0.3516], ["Al", "4a", 0, 0.4531, 0.2649], ["Sb", "4a", 0, 0.2018, 0.6432], ["S", "4a", 0, 0.0147, 0.6783], ["S", "4a", 0, 0.2842, 0.9982], ["S", "4a", 0, 0.3272, 0.3044], ["S", "4a", 0, 0.3403, 0.6734], ["S", "4a", 0, 0.4911, 0.9226]], "relaxed_in": "r²SCAN", "starting_structure": "a calculated one from the Alexandria database"}, "ground_state": {"method": "r²SCAN", "program": "dft", "energy_above_hull_meV_per_atom": 34, "magnetic_order": "none"}, "notes_on_the_results": {"notes": ["A strain of about 1% moves atoms by up to 0.18 Å, too far for the stresses to be taken as linear in it, so there are no reliable elastic constants. The crystal is very soft along that motion, or unstable. Atoms of the site Sb move furthest, one of them roughly along a, under the strain ε₃ = +1%, ε₆ = −1.5% (x along a and y in the plane of a and b).", "A linear fit to the stresses all the same gives, in GPa, C₁₁ = 105, C₁₂ = 27.8, C₁₃ = 27.9, C₂₂ = 71.9, C₂₃ = 36.3, C₃₃ = 64.3, C₄₄ = 22.2, C₅₅ = 12.7, C₆₆ = 19.0 (atoms relaxed under strains of about 1%, x along a and y in the plane of a and b). Hill's mean of those gives a bulk modulus of 46.7 GPa and a shear modulus of 19.6 GPa. These numbers may be far off, and don't count as results."]}, "run_times": {"this_property": ["r²SCAN relaxation in a fixed cell for the elastic constants, 6 runs (18 atoms, 81 k-points): from 43 s (6 steps) to 69 s (11 steps) on 16 vCPUs (AMD EPYC), summing to 5.8 min."]}}